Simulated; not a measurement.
{"formula": "CaFeCoB2", "space_group": "I-4m2", "property": "a calculation that gave no result", "of": {"calculation": "magnetocrystalline anisotropy", "settings": {"functional": "r2SCAN", "self-consistent": false}}, "method": {"name": "magnetocrystalline anisotropy, for the crystal as relaxed in r²SCAN", "program": "dft"}, "notes": ["The remaining notes are on the crystal's structure and ground state.", "r²SCAN puts the magnetic metals Cr, Fe and Co too low in energy beside many of their compounds, so one that has been made can seem unstable, most of all where that element is among its competing phases.", "r²SCAN can give a metal moments that are too large, or that the real one lacks, and can choose the wrong order."], "caution": "The crystal's structure or ground state is in some doubt; see the notes after the results.", "structure": {"cell": {"a": 3.603, "c": 9.804}, "sites": [["Ca", "2a", 0, 0, 0], ["Fe", "2c", 0, 0.5, 0.25], ["Co", "2d", 0, 0.5, 0.75], ["B", "4e", 0, 0, 0.3268]], "relaxed_in": "r²SCAN", "starting_structure": "a calculated one from the Alexandria database"}, "ground_state": {"method": "r²SCAN", "program": "dft", "energy_above_hull_meV_per_atom": 94, "magnetic_order": "antiferromagnetic"}, "notes_on_the_results": {"notes": ["The anisotropy is not settled, since the spins' response to spin–orbit coupling comes out unstable. An unstable response may be the method's fault, or the calculated collinear order may be no minimum.", "The remaining notes are on the crystal's structure and ground state.", "In its magnetic order, a distortion shifts atoms by up to 0.04 Å, which is averaged out in the structure that is given."]}, "run_times": {"this_calculation": ["r²SCAN single point with force-theorem magnetic anisotropy, stopped by an error, 3 runs (20 atoms, 144 k-points, spin-polarised): 3.1 to 6.8 min each on 16 vCPUs (AMD EPYC), summing to 13 min."]}}